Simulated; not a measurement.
{"formula": "C10H12N4O5", "space_group": "P-1", "property": "Bader charges", "method": {"name": "r²SCAN+rVV10, with Bader's analysis of the density", "program": "our DFT code", "known_error": "In our tests on over 100 crystals, our DFT code's and VASP's mean charges of an element differed by 0.01 e in the median, and by about 0.3 e at most, in perchlorates, where our DFT code's match a calculation with all the electrons."}, "notes": ["Sites are numbered by element in the order of the structure's list, and are given only where an element's atoms differ by 0.05 e or more.", "A Bader charge is not an oxidation state: in a salt it's usually smaller, and in an alloy it also counts how the atoms share the space.", "Our own script averages the atoms' charges, and gives any maximum of the density on a bond between two like atoms of a non-metal or metalloid to those atoms.", "The remaining notes are on the crystal's structure and ground state.", "In a crystal of molecules, the gap in r²SCAN+rVV10 was typically 35 to 45% narrower than by G₀W₀ in our tests."], "values": {"mean_charges_e": {"C": 0.74, "H": 0.36, "O": -1.27, "N": -1.36}, "charges_of_unlike_sites_e": {"C1": 0.41, "C2": 0.43, "C3": 0.41, "C4": 1.11, "C5": 1.76, "C6": 1.1, "C7": 0.39, "C8": 0.1, "C9": 1.76, "C10": -0.02, "H1": 0.18, "H2": 0.13, "H3": 0.57, "H4": 0.16, "H5": 0.57, "H6": 0.57, "H7": 0.62, "H8": 0.62, "H9": 0.16, "H10": 0.15, "H11": 0.06, "H12": 0.56}, "mean_basin_volumes_Å3": {"C": 8.0, "H": 3.6, "O": 17.0, "N": 13.5}}, "structure": {"cell": {"a": 7.131, "b": 8.728, "c": 9.603, "alpha": 113.54, "beta": 103.16, "gamma": 91.91}, "sites": [["C", "2i", 0.017, 0.2731, 0.424], ["C", "2i", 0.0163, 0.7838, 0.7351], ["C", "2i", 0.2021, 0.471, 0.8697], ["C", "2i", 0.2181, 0.9427, 0.6878], ["C", "2i", 0.246, 0.8697, 0.2054], ["C", "2i", 0.336, 0.2419, 0.7643], ["C", "2i", 0.3557, 0.5157, 0.8253], ["C", "2i", 0.3831, 0.0653, 0.7079], ["C", "2i", 0.4031, 0.1279, 0.2072], ["C", "2i", 0.4282, 0.9447, 0.1806], ["H", "2i", 0.0517, 0.2557, 0.1934], ["H", "2i", 0.1164, 0.3771, 0.5186], ["H", "2i", 0.0852, 0.2354, 0.8562], ["H", "2i", 0.1004, 0.5459, 0.9242], ["H", "2i", 0.135, 0.8171, 0.444], ["H", "2i", 0.2184, 0.9983, 0.9225], ["H", "2i", 0.3568, 0.4275, 0.3565], ["H", "2i", 0.3665, 0.6132, 0.4755], ["H", "2i", 0.4172, 0.6344, 0.8334], ["H", "2i", 0.409, 0.0302, 0.5918], ["H", "2i", 0.4309, 0.8755, 0.0584], ["H", "2i", 0.448, 0.6279, 0.2889], ["O", "2i", 0.0948, 0.8239, 0.0931], ["O", "2i", 0.2616, 0.8636, 0.3355], ["O", "2i", 0.3042, 0.5334, 0.3677], ["O", "2i", 0.3227, 0.1531, 0.0889], ["O", "2i", 0.4615, 0.2405, 0.3452], ["N", "2i", 0.1091, 0.8284, 0.5498], ["N", "2i", 0.1631, 0.9175, 0.8017], ["N", "2i", 0.193, 0.301, 0.8313], ["N", "2i", 0.4363, 0.3717, 0.7604]], "relaxed_in": "r²SCAN+rVV10", "starting_structure": "a measured one from the Crystallography Open Database"}, "ground_state": {"method": "r²SCAN+rVV10", "program": "our DFT code", "energy_above_hull_meV_per_atom": 159, "magnetic_order": "none"}, "notes_on_the_results": {"notes": ["The remaining notes are on the crystal's structure and ground state.", "Its volume ends 5% smaller than in the measured structure from which it began. The calculation leaves out thermal and zero-point expansion."]}, "run_times": {"this_property": ["Our DFT code, r²SCAN+rVV10 single point with Bader charges (62 atoms, 96 k-points): 45 s on 16 vCPUs (AMD EPYC)."]}}